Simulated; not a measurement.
{"formula": "LaScFe2Ge2C", "space_group": "Cm", "property": "plasma frequency and Fermi velocity", "method": {"name": "r²SCAN", "program": "The DFT code and BoltzTraP2 26.3.1", "known_error": "In our tests on 28 metals, its plasma frequencies missed the measured ones by 13% in the median and were mostly too high, most of all in the magnets Fe and FeSn, at 1.7 and 2.6 times the measured."}, "notes": ["BoltzTraP2 interpolated the bands from 3704 irreducible k-points. The sums over the Fermi surface are at 300 K, without spin–orbit coupling. The plasma frequency is Drude's, unscreened. All electrons are taken to have one mean free path λ, which isn't calculated. Correlations that make electrons heavier are left out.", "These are the figures of the magnetic order that is given, and can change much with that order.", "The remaining notes are on the crystal's structure and ground state.", "r²SCAN puts the magnetic metals Cr, Fe and Co too low in energy beside many of their compounds, so one that has been made can seem unstable, most of all where that element is among its competing phases.", "r²SCAN can give a metal moments that are too large, or that the real one lacks, and can choose the wrong order."], "caution": "Some of these results are doubtful; see the notes after them.", "values": {"plasma_frequency_eV": 1.04, "rms_fermi_velocity_1e5_m_per_s": 1.82, "resistivity_times_mean_free_path_1e-16_ohm_m2": 90.2, "lowest_plasma_frequency_eV": 0.99, "highest_plasma_frequency_eV": 1.08, "resistivity_times_mean_free_path_along_best_axis_1e-16_ohm_m2": 86.1, "resistivity_times_mean_free_path_along_worst_axis_1e-16_ohm_m2": 98.1}, "structure": {"cell": {"a": 11.007, "b": 3.999, "c": 7.017, "beta": 129.9}, "sites": [["La", "2a", 0, 0, 0], ["Sc", "2a", 0.1125, 0, 0.5717], ["Fe", "2a", 0.3704, 0, 0.211], ["Fe", "2a", 0.7608, 0, 0.3903], ["Ge", "2a", 0.4035, 0, 0.5843], ["Ge", "2a", 0.7205, 0, -0.0041], ["C", "2a", 0.5738, 0, 0.3312]], "relaxed_in": "r²SCAN", "starting_structure": "a calculated one from the Open Quantum Materials Database"}, "ground_state": {"method": "r²SCAN", "program": "dft", "energy_above_hull_meV_per_atom": 92, "magnetic_order": "antiferromagnetic"}, "notes_on_the_results": {"notes": ["The plasma frequency is 1.08 eV along b, 1.06 at 2° from the normal to the bc plane and 0.99 at 2° from c, with a root mean square of 1.04. On their own k-mesh, these sums have 0.21 states per eV and atom at the Fermi level.", "The resistivity times λ is 86.1 × 10⁻¹⁶ Ω m² at 10° from the normal to the bc plane, 87.3 along b and 98.1 at 10° from c, with a harmonic mean of 90.2.", "In this method it has few carriers, whose number rests on a slight overlap of the bands, so these figures are only rough.", "The remaining notes are on the crystal's structure and ground state.", "In its magnetic order, a distortion strains the crystal by up to 0.2% and shifts atoms by up to 0.02 Å, which is averaged out in the structure that is given."]}, "run_times": {"this_property": ["r²SCAN single point with band energies, 13 runs (14 atoms, 420 k-points, spin-polarised): from 92 s (bands at 162 k-points) to 3.5 min (bands at 642 k-points) on 16 vCPUs (AMD EPYC), summing to 34 min.", "BoltzTraP2, band interpolation and Boltzmann transport, 3 runs (14 atoms, 12 bands): from 3 s (162 irreducible k-points) to 8 s (1,284 irreducible k-points) on 4 vCPUs (AMD EPYC), summing to 14 s.", "BoltzTraP2, band interpolation and Boltzmann transport (14 atoms, 12 bands, 3,704 irreducible k-points): 34 s on 32 vCPUs (AMD EPYC).", "Together these used 9.4 vCPU-hours."]}}